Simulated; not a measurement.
{"formula": "ScTe", "space_group": "P6_3/mmc", "property": "dilute substitutional solute", "of": {"solute": "Cr"}, "method": {"name": "r²SCAN+rVV10 supercell, relaxed in a fixed cell and corrected for its strain", "program": "dft", "known_error": "In pure non-magnetic metals, plain r²SCAN missed 22 measured heats of solution by 0.13 eV on average and up to 0.5, 32 changes of volume by 0.6 Å³ and up to 3.8, with transition metals' the worst, and 18 bindings with a vacancy by 0.07 eV and up to 0.2, and all three heats at saturation were 0.3 to 0.7 eV too high; no compound was checked."}, "notes": ["One atom of Cr took the place of one of Sc or Te in a supercell of 48 atoms that repeats every 10.7 Å, and the atoms were relaxed in the fixed cell. Each of two unlike sites was calculated.", "No site between the atoms was calculated. Each relaxation kept its starting symmetry, so a lower form with less would have been missed. Zero-point motion and the entropy of vibrations are left out.", "The values leave out spin–orbit coupling."], "structure": {"cell": {"a": 4.116, "c": 6.902}, "sites": [["Sc", "2a", 0, 0, 0], ["Te", "2c", "1/3", "2/3", 0.25]], "relaxed_in": "r²SCAN+rVV10", "starting_structure": "a calculated one from the Materials Project"}, "values": {"replaces": "Sc", "heat_of_solution_from_its_element_eV": 1.36, "chemical_potential_of_the_replaced_atom_for_that_heat_from_its_element_eV": -0.45, "heat_of_solution_at_saturation_eV": 1.36, "change_of_volume_Å3_per_solute_atom": -1.2, "solute_moment_μB": 4.0}, "ground_state": {"method": "r²SCAN+rVV10", "program": "dft", "energy_above_hull_meV_per_atom": 0, "magnetic_order": "none"}, "notes_on_the_results": {"notes": ["Its heat of solution on Sc is 1.36 eV, counted from antiferromagnetic bcc Cr (space group Im-3m). That is for the growth of the host that favours the solute most, with a chemical potential, counted from the element at 0 K, of −0.45 eV for Sc, in equilibrium with solid Sc₇Te₈ from our own calculations. It would be 2.10 eV on Te, in the growth that favours each. So those differences aren't site preferences. In a growth in which the host is poorest in Sc, the Cr prefers the site of Sc to that of Te by 1.06 eV. In a growth in which the host is poorest in Te, the Cr prefers the site of Sc to that of Te by 0.41 eV. None of the compounds of Cr that were calculated would form first in that growth, so the heat at saturation is the same. The higher that is, the less dissolves. r²SCAN puts the magnetic metal Cr too low in energy beside many of its compounds, so a heat that is counted from it may be some tenths of an eV too high, above all where the solute loses its moment.", "Relaxing moves the nearest atoms: 6 Te by 0.02 Å inwards on average; 2 Sc by 0.04 Å inwards on average. By the cell's stress and the host's bulk modulus, each atom of Cr would shrink the crystal by 1.2 Å³, or 5% of a mean atom's volume. The Cr has a moment of 4.03 μB. A real solute's may fluctuate or be screened, which this calculation can't show, and its size and heat depend on it. The cell has a net moment of 4.43 μB, along the solute's.", "The remaining notes are on the crystal's structure and ground state.", "Another structure of this formula, a measured one (COD 2018282) in space group P6_3/mmc too but with its atoms arranged differently, lies 17 meV per atom above the crystal."]}, "run_times": {"this_property": ["Choice of a supercell: 3 s on 16 vCPUs (AMD EPYC).", "r²SCAN+rVV10 single point, 7 runs: from 20 s (4 atoms, 1,344 k-points) to 3.9 min (48 atoms, 112 k-points, spin-polarised) on 16 vCPUs (AMD EPYC), summing to 11 min.", "r²SCAN+rVV10 relaxation in a fixed cell, 6 runs (48 atoms, 3×3×3 k-mesh): from 31 s (4 steps) to 3.9 min (spin-polarised, 7 steps) on 16 vCPUs (AMD EPYC), summing to 9.3 min.", "Together these used 5.4 vCPU-hours.", "Its runs, timed or not, include those on the perfect crystal, but not any shared ones behind its elements' energies and its competing phases."]}}